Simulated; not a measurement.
{"fragment": "cyclo[CH2CH2CH2CHCHCH]", "formula": "C6H9", "face": "C49-TiSi₂(021)", "about": "Part of a network of reactions for the thermal atomic layer deposition of TiSi2 on itself. The slab was cut from the crystal at rev-vdW-DF2's lattice (a = 3.537, b = 13.585, c = 3.572 Å), and is 8.6 Å thick, with its lowest 56% of atoms held and Si outermost. In rev-vdW-DF2 it had the lowest surface energy, by only 0.1%, of 34 endings of 9 low-index faces that aren't polar, each in its smallest cell, at chemical potentials midway between those of the film's equilibria with its two neighbouring solids. In rev-vdW-DF2's tests of this slab with Cl, CO and an adatom, a finer k-mesh than the energies' moved an energy of adsorption by up to 0.010 eV (0.7%), a wider cell (where the site was the same) by 0.01 eV (0.8%), and more held layers by 0.04 eV (3.3%), where the percentages are of those energies' mean size. By rev-vdW-DF2's static energies this ending would take up more Si even at the film's Si-poor limit, so a lone fragment here binds to a face that would probably be partly covered. The solid TiSi2 of a cycle's reactions is the usual form, against which this one's static energy is -0.015 eV an atom in rev-vdW-DF2. The film is taken to be this form of the crystal, though it may grow in another, or be amorphous.", "method": "Plane-wave PAW DFT. rev-vdW-DF2 made the structures and vibrations, from starts that learned potentials proposed, and r²SCAN+rVV10, optB88-vdW and RPBE are single points on those structures. optB88-vdW is close kin to rev-vdW-DF2, so their agreement shows little, and RPBE has no dispersion, so it binds large fragments too weakly. A star marks what is adsorbed. Each fragment is alone in its cell on a clean face, where a film that grows is crowded and rough. Energies are electronic, with no zero-point energy unless they say so. The slab is Ti30Si60, with its lowest 50 atoms held, in a cell of 1.36 nm² by 27.5 Å, with a dipole correction. Its k-mesh is 2×2 shifted for structures and 3×3 for energies, which are extrapolated from a Gaussian smearing of 0.2 eV. Each energy had a search for lower electronic states. rev-vdW-DF2's also tested for a magnet, and the other methods have spin only where it found one. Free molecules and solids were relaxed in rev-vdW-DF2 too, in cells and meshes of their own, and each method has one cutoff for them and the slab. Atoms count as bonded within 1.22 times the sum of their covalent radii plus 0.1 Å, and hollows of different stacking aren't told apart. Wavenumbers are with the slab held still, so by the reduced mass the stretch of a bond to one of its atoms is too low, by up to about half where that atom is much the lighter.", "search": "The learned potential PET-MAD relaxed 112 starts, which were made by docking it at random sites. It then tried 96 changes to the lowest. Another learned potential relaxed 144 more starts. DFT relaxed 5 of the proposed structures.", "known_errors": ["Against 9 binding energies of H, O and small molecules on Ru, Rh and Ir, derived from measurements, the mean absolute error was 0.33 eV (29% of the mean size) in rev-vdW-DF2, 0.49 (43%) in r²SCAN+rVV10, 0.33 (29%) in optB88-vdW and 0.29 (25%) in RPBE. In rev-vdW-DF2, all of them were too strong. RPBE's error is mostly that of NH₃ and two alkanes, which it binds too weakly or not at all. In rev-vdW-DF2, 7 differences between them of over 0.2 eV (0.61 on average) were 25% off, and 100% had the right sign. So rev-vdW-DF2 missed our pass mark (0.2 eV and 25%, with differences under 50% off and 85% right in sign). Trends between faces are barely tested. No measured case had a halogen, a precursor or a large ligand, or was on Mo or a compound.", "A random 75 early fragments were searched again, about three times as hard and from another seed. In rev-vdW-DF2 that found a state over 0.1 eV lower (3% of a mean formation energy) in 6 of them, by at most 0.8 eV. The larger ones among them had had about 50 to 65 starts on PET-MAD, where later ones have 112."], "first_starts_that_became_something_else_on_PET-MAD": {"[CH]1[CH]2[CH2][CH2][CH2][CH]12*": 3, "cyclo[CCHCH2CH2CH2CH]* + H*": 1}, "formation_energy_eV": {"reaction": "6 CH4(g) → cyclo[CH2CH2CH2CHCHCH]* + 7.5 H2(g)", "rev-vdW-DF2": 4.59, "r²SCAN+rVV10": 5.18, "optB88-vdW": 4.61, "RPBE": 6.88, "range": "2.29 eV, 43% of their mean size (0.59 eV without RPBE)", "signs": "agree"}, "in_rev-vdW-DF2": {"bonded": "C to 2 Ti; C to 1 Si and 1 Ti (×2); H to 1 Ti (×2)", "bonds_to_the_slab_Å": {"C1–Ti(s)": [2.39, 2.39], "C3–Si(s)": [1.97], "C3–Ti(s)": [2.36], "H4–Ti(s)": [2.11], "C14–Si(s)": [1.97], "C14–Ti(s)": [2.36], "H15–Ti(s)": [2.11]}, "own_bonds_Å": {"C1–C3": 1.54, "C3–C5": 1.55, "C5–C8": 1.53, "C8–C11": 1.53, "C1–C14": 1.54, "C11–C14": 1.55}, "bader_charge_e": -1.62, "bader_charges_e": {"C1": -0.4, "C3": -0.67, "C5": 0.06, "C8": 0.04, "C11": 0.06, "C14": -0.67}, "work_function_eV": {"clean": 4.95, "with_it": 4.3}, "d_band_centre_of_the_bonded_atoms_when_clean_eV": 1.01, "largest_move_of_a_slab_atom_Å": 1.25, "wavenumbers_cm-1": "98 108 174 211 250 337 368 450 451 523 545 657 762 832 842 882 893 953 984 1001 1024 1028 1059 1128 1138 1151 1238 1257 1266 1293 1322 1358 1370 1420 1423 1434 2587 2589 2818 2897 2901 2913 2963 2964 2973", "poses_and_their_eV_above_it_on_the_structures_mesh": [["C to 2 Ti; C to 1 Si and 1 Ti (×2); H to 1 Ti (×2)", 0.0], ["C to 1 Si", 0.19], ["C to 1 Si", 0.2], ["C to 1 Si (×2)", 0.44]], "structure_Å": "C1 0.00 0.00 0.67; H2 0.58 0.67 1.34; C3 0.43 -1.45 0.94; H4 1.56 -1.50 0.95; C5 0.03 -1.90 2.37; H6 0.62 -1.30 3.09; H7 0.31 -2.96 2.53; C8 -1.46 -1.68 2.62; H9 -1.70 -1.96 3.66; H10 -2.05 -2.36 1.97; C11 -1.89 -0.24 2.37; H12 -1.37 0.43 3.09; H13 -2.97 -0.12 2.53; C14 -1.50 0.22 0.94; H15 -1.70 1.34 0.95; Ti(s) 1.54 -0.72 -1.00; Ti(s) -0.93 1.43 -1.00; Si(s) -0.17 -2.73 -0.43; Si(s) -2.68 -0.55 -0.43"}, "notes_on_the_results": {"doubts": ["It moves an atom of the slab by 1.25 Å, so it doesn't simply lie on the face as that was cut."]}, "run_times": ["a search for a fragment's poses with the learned potential PET-MAD (105 atoms): 719 s on 16 vCPUs (AMD EPYC).", "relaxations with a learned potential, and not DFT (105 atoms): 17 s on one shared H100.", "rev-vdW-DF2 relaxation of a slab, 6 runs (90 to 105 atoms): 52 to 385 s each on 16 vCPUs (AMD EPYC, Intel Xeon).", "rev-vdW-DF2 single point on a slab, with a search for lower electronic states, 3 runs (90 to 105 atoms): 22 to 451 s each on 16 vCPUs (AMD EPYC).", "r²SCAN+rVV10 single point on a slab, with a search for lower electronic states, 2 runs (90 to 105 atoms): 124 to 224 s each on 16 vCPUs (AMD EPYC).", "optB88-vdW single point on a slab, with a search for lower electronic states, 2 runs (90 to 105 atoms): 61 to 68 s each on 16 vCPUs (AMD EPYC, Intel Xeon).", "RPBE single point on a slab, with a search for lower electronic states, 2 runs (90 to 105 atoms): 38 to 80 s each on 16 vCPUs (AMD EPYC, Intel Xeon).", "rev-vdW-DF2 force constants of an adsorbate by finite differences in the DFT code, 3 runs (105 atoms): 462 to 856 s each on 16 vCPUs (AMD EPYC)."]}